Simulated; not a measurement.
{"formula": "Sc9Al3O2", "space_group": "P-3m1", "property": "electric field gradients and quadrupole couplings", "method": {"name": "r²SCAN", "program": "dft", "known_error": "In our tests on 74 crystals, none a known magnet or with a U, 83 quadrupole couplings lay typically 10% from the measured ones, but small ones can be far off, and in four salts with nearly degenerate d orbitals Fe's Mössbauer splittings were mostly 1.6 to 3 times too large."}, "notes": ["The gradients are for atoms at rest. Vzz is the tensor's principal value of largest size. A coupling is the size of eQVzz/h, for the isotope's tabulated quadrupole moment Q (Stone, IAEA, INDC(NDS)-0833, 2021). A site's number counts its element's sites in the structure's order.", "The gradients are those of the magnetic state, whose order, uneven filling of the orbitals or slight distortion can give a site a gradient or an asymmetry that the structure's symmetry forbids. Where it makes a site's atoms differ, the largest is given. An NQR line leaves out the hyperfine field of that order, which would split it."], "caution": "Some of these results are doubtful; see the notes after them.", "structure": {"cell": {"a": 6.226, "c": 7.624}, "sites": [["Sc", "3e", 0.5, 0, 0], ["Sc", "6i", 0.1663, 0.8337, 0.333], ["Al", "1a", 0, 0, 0], ["Al", "2d", "1/3", "2/3", 0.6658], ["O", "2d", "1/3", "2/3", 0.1614]], "relaxed_in": "r²SCAN", "starting_structure": "a calculated one from the Alexandria database"}, "values": {"sites": {"Sc1": {"Vzz_1e21_V_per_m2": -2.53, "asymmetry": 0.09, "isotope": "45Sc", "quadrupole_coupling_size_MHz": 13.5, "highest_NQR_line_MHz": 2.88}, "Sc2": {"Vzz_1e21_V_per_m2": -2.21, "asymmetry": 0.0, "isotope": "45Sc", "quadrupole_coupling_size_MHz": 11.7, "highest_NQR_line_MHz": 2.52}, "Al1": {"Vzz_1e21_V_per_m2": 0.01}, "Al2": {"Vzz_1e21_V_per_m2": -0.06, "asymmetry": 0.0, "Vzz_axis": "along c", "isotope": "27Al", "quadrupole_coupling_size_MHz": 0.208, "highest_NQR_line_MHz": 0.062}, "O": {"Vzz_1e21_V_per_m2": 0.0}}}, "ground_state": {"method": "r²SCAN", "program": "dft", "energy_above_hull_meV_per_atom": 18, "magnetic_order": "ferromagnetic"}, "notes_on_the_results": {"notes": ["By Löwdin's projections, Al1's p orbital along the axis of Vzz holds 0.97 electrons, and the two across it 0.97 each on average; Al2's p orbital along the axis of Vzz holds 0.97 electrons, and the two across it 0.97 each on average. These counts move charge from anions to cations, so they compare only between sites with like neighbours, and to about 0.03 electron. In our tests an imbalance of under 0.2 electron followed the gradient poorly.", "At O, Vzz is under 0.005 in size, and is counted as zero.", "At Sc1 and Sc2, a coarser mesh of k-points may change the gradient by up to a quarter, or by 0.04 × 10²¹ V/m² where it is small.", "At Al1 the asymmetry comes out as 0.00, with Vzz along c, and 27Al's coupling and highest NQR line as 0.044 and 0.013 MHz. Only Vzz is given as a value, and it shows only that the gradient is near zero, since in a metal so small a one may be mostly the k-mesh's noise.", "The remaining notes are on the crystal's structure and ground state.", "DFT often gives a metal weak moments that the real one lacks, so this one's may not be real."]}, "run_times": {"this_property": ["r²SCAN single point with electric field gradients, 2 runs (14 atoms, spin-polarised): 17 s (448 k-points) and 31 s (900 k-points) on 16 vCPUs (AMD EPYC).", "r²SCAN single point (14 atoms, 486 k-points, spin-polarised): 26 s on 16 vCPUs (AMD EPYC).", "Together these used 20 vCPU-minutes."]}}